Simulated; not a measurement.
{"material": "amorphous Ga₀.₇Hf₀.₃O₁.₆₅ on Si₃Ge", "family": "amorphous insulators on silicon, germanium and other cubic channels", "design": {"channel": "Si3Ge", "host": "Ga", "guest": "Hf", "share": 0.3, "nitrogen": 0}, "what": "one periodic stack of amorphous Ga₀.₇Hf₀.₃O₁.₆₅ and Si₃Ge(001), with two interfaces", "formula": "Ga34Hf15Ge24O97Si64", "method": "A stack is periodic, with two abrupt interfaces on Si₃Ge(001), and has no native oxide, interlayer, hydrogen or fixed charge. The insulator has just enough extra anions to take the electrons of the faces' cut bonds. The channel is an unstrained, ordered cell of eight atoms, and not a random alloy. The insulator was melted and quenched between the faces by the learned potential PET-MAD, with every mass set to 25 u, under restraints that keep the channel whole, its back bonds free of anions, the anions apart and the film unpolarised. Then r²SCAN relaxed it for up to about eight steps at one k-point, with the channel's inner planes held, and lined up the two sides by the potentials at their atoms. The insulator's edges are medians over 6 cells of the glass alone, which PET-MAD quenched and r²SCAN relaxed. They are from PBE0 with 1/ε∞ of exact exchange, in one snapshot of PET-MAD's zero-point and 300 K vibrations. The channel's edges are HSE06's at r²SCAN's lattice, with the valence edge raised as spin–orbit coupling raises r²SCAN's. The code is our DFT code, but for the channel's lattice and spin–orbit shift and the glass's ε∞, which are VASP's.", "check_against_measurements": {"summary": "This method failed its check, against internal photoemission from one group on 12 channels and photoemission from seven groups on silicon. Between channels, a change in the insulator's conduction edge over the channel's valence edge was 0.68 eV off (root mean square), where 0.5 was allowed and predicting no change gives 0.70. A change of insulator was 0.69 eV off for electrons, against 0.64, and 0.87 for holes, against 0.92. Without silica, both were about twice as far off as predicting no change. Against internal photoemission, the conduction edges of insulators other than silica lay 0.5 eV too low on silicon, on average, and 0.5 eV too high on germanium. Barriers for holes were 0.7 eV too high on average, and Al₂O₃'s and HfO₂'s on silicon 0.9 to 2.3 eV too high. Nine of the alloy channels weren't compared, SiGe among them. The channel's gap, which the barrier for electrons subtracts, is unchecked, as are the density, the permittivity and the bonds.", "properties": {}}, "caveats": ["The potential feels no long-range field, and it sets where the ions near the interface end up, and so the interface's dipole. Melting eight pairs again in r²SCAN moved their mean barriers by up to 0.7 eV, and the standard errors leave that out.", "A stack has a gap if r²SCAN gives it over 0.3 eV at its one k-point. The others are averaged in, and the mean is unsound if they are the majority.", "By our own rule, a cell is partly crystallised if its cations' strongest Bragg peak is over half a perfect crystal's. Glassy ones have 0.15 to 0.4 of it, and some lie between.", "The hybrid's gaps of these glasses can miss those of real films by about 2 eV either way. Silica's is 9.9 eV against a measured 8.9 (Afanas'ev and Stesmans, 2000)."], "this_stack": {"electron_barrier_ev": 0.159, "hole_barrier_ev": 4.21, "r2scan_gap_at_one_k_point_ev": 0.564}, "mean_of_all_stacks": {"electron_barrier_ev": 0.221, "hole_barrier_ev": 4.148, "percent_with_a_gap": 50.0}, "partly_crystallised": false, "strongest_bragg_peak_of_the_cations": 0.238, "mean_atom_of_the_channel_faces": {"bonds_to_insulator_anions": 2.125, "bonds_to_insulator_cations": 0.0, "bonds_along_the_face": 0.0, "share_with_under_four_bonds": 0.0}, "largest_force_left_ev_angstrom": 0.084, "quench_ps": 15.0, "structure_from_learned_potential": {"lattice_angstrom": [[10.99, 0.0, 0.0], [0.0, 10.99, 0.0], [0.0, 0.0, 31.476]], "sites_fractional": [["Si", 0.9848, 0.9874, 0.4303], ["Si", 0.2798, 0.2825, 0.4484], ["Si", 0.0314, 0.5194, 0.4405], ["Si", 0.2258, 0.7351, 0.4389], ["Si", 0.5235, 0.026, 0.4391], ["Si", 0.7345, 0.2256, 0.4392], ["Si", 0.4874, 0.4905, 0.4429], ["Si", 0.7935, 0.7722, 0.4384], ["Ge", 0.1328, 0.3718, 0.398], ["Si", 0.3769, 0.1348, 0.3989], ["Ge", 0.1252, 0.8703, 0.3912], ["Si", 0.3784, 0.6301, 0.3978], ["Ge", 0.6252, 0.3754, 0.3981], ["Si", 0.8738, 0.1303, 0.3915], ["Ge", 0.6271, 0.8697, 0.3985], ["Si", 0.888, 0.6246, 0.3949], ["Si", 0.0034, 0.2534, 0.3507], ["Ge", 0.2553, 0.0056, 0.3514], ["Si", 0.0, 0.7477, 0.3477], ["Ge", 0.2547, 0.5024, 0.3512], ["Si", 0.5, 0.2525, 0.3512], ["Ge", 0.7482, 0.9989, 0.3496], ["Si", 0.5003, 0.7504, 0.3518], ["Ge", 0.7525, 0.5013, 0.352], ["Si", 0.1236, 0.1264, 0.3055], ["Si", 0.3764, 0.3736, 0.3055], ["Si", 0.1236, 0.6264, 0.3055], ["Si", 0.3764, 0.8736, 0.3055], ["Si", 0.6236, 0.1264, 0.3055], ["Si", 0.8764, 0.3736, 0.3055], ["Si", 0.6236, 0.6264, 0.3055], ["Si", 0.8764, 0.8736, 0.3055], ["Si", 0.9986, 0.0014, 0.2628], ["Si", 0.2514, 0.2486, 0.2628], ["Si", 0.9986, 0.5014, 0.2628], ["Si", 0.2514, 0.7486, 0.2628], ["Si", 0.4986, 0.0014, 0.2628], ["Si", 0.7514, 0.2486, 0.2628], ["Si", 0.4986, 0.5014, 0.2628], ["Si", 0.7514, 0.7486, 0.2628], ["Ge", 0.1236, 0.3736, 0.2192], ["Si", 0.3764, 0.1264, 0.2192], ["Ge", 0.1236, 0.8736, 0.2192], ["Si", 0.3764, 0.6264, 0.2192], ["Ge", 0.6236, 0.3736, 0.2192], ["Si", 0.8764, 0.1264, 0.2192], ["Ge", 0.6236, 0.8736, 0.2192], ["Si", 0.8764, 0.6264, 0.2192], ["Si", 0.9986, 0.2486, 0.1746], ["Ge", 0.2514, 0.0014, 0.1746], ["Si", 0.9986, 0.7486, 0.1746], ["Ge", 0.2514, 0.5014, 0.1746], ["Si", 0.4986, 0.2486, 0.1746], ["Ge", 0.7514, 0.0014, 0.1746], ["Si", 0.4986, 0.7486, 0.1746], ["Ge", 0.7514, 0.5014, 0.1746], ["Si", 0.1236, 0.1264, 0.1309], ["Si", 0.3764, 0.3736, 0.1309], ["Si", 0.1236, 0.6264, 0.1309], ["Si", 0.3764, 0.8736, 0.1309], ["Si", 0.6236, 0.1264, 0.1309], ["Si", 0.8764, 0.3736, 0.1309], ["Si", 0.6236, 0.6264, 0.1309], ["Si", 0.8764, 0.8736, 0.1309], ["Si", 0.9991, 0.9996, 0.0879], ["Si", 0.2508, 0.2532, 0.0846], ["Si", 0.9979, 0.5003, 0.0873], ["Si", 0.2515, 0.7469, 0.0888], ["Si", 0.4921, 0.0125, 0.088], ["Si", 0.7464, 0.2527, 0.0869], ["Si", 0.5016, 0.4976, 0.086], ["Si", 0.7521, 0.747, 0.0873], ["Ge", 0.1121, 0.3685, 0.0416], ["Si", 0.381, 0.1379, 0.0374], ["Ge", 0.1151, 0.8613, 0.0454], ["Si", 0.3724, 0.6243, 0.0442], ["Ge", 0.6003, 0.3504, 0.0392], ["Si", 0.8808, 0.1309, 0.0457], ["Ge", 0.6172, 0.878, 0.0499], ["Si", 0.8715, 0.6191, 0.042], ["Si", 0.9873, 0.2408, 0.9935], ["Ge", 0.2554, 0.9843, 0.0032], ["Si", 0.0121, 0.7219, 0.9985], ["Ge", 0.2279, 0.5146, 0.9968], ["Si", 0.4997, 0.1981, 0.9735], ["Ge", 0.7344, 0.016, 0.0054], ["Si", 0.4862, 0.7678, 0.0062], ["Ge", 0.7582, 0.463, 0.9984], ["Ga", 0.8617, 0.8633, 0.9178], ["O", 0.4535, 0.0946, 0.934], ["O", 0.7628, 0.9611, 0.952], ["O", 0.3459, 0.0428, 0.675], ["Hf", 0.8642, 0.4095, 0.7045], ["Ga", 0.4295, 0.4734, 0.6166], ["O", 0.531, 0.0914, 0.8568], ["O", 0.1354, 0.5539, 0.7721], ["Ga", 0.6505, 0.6119, 0.6908], ["O", 0.297, 0.5485, 0.8476], ["Ga", 0.5639, 0.558, 0.5429], ["O", 0.9269, 0.9122, 0.8062], ["Ga", 0.4189, 0.4723, 0.8127], ["O", 0.7261, 0.7913, 0.7815], ["O", 0.372, 0.1306, 0.5973], ["O", 0.5402, 0.733, 0.72], ["O", 0.5514, 0.5702, 0.7938], ["O", 0.9464, 0.7891, 0.9607], ["O", 0.7867, 0.527, 0.651], ["O", 0.7917, 0.2742, 0.4832], ["Ga", 0.8315, 0.8132, 0.7335], ["Hf", 0.3588, 0.8961, 0.9167], ["Ga", 0.9931, 0.9864, 0.6726], ["Ga", 0.8308, 0.31, 0.9237], ["O", 0.5848, 0.1233, 0.649], ["O", 0.4387, 0.3282, 0.6656], ["O", 0.7754, 0.7186, 0.9002], ["O", 0.2098, 0.0371, 0.5434], ["O", 0.7503, 0.2737, 0.6159], ["O", 0.0018, 0.8203, 0.6584], ["O", 0.4937, 0.312, 0.9382], ["O", 0.5123, 0.5869, 0.9031], ["O", 0.7471, 0.3222, 0.7979], ["O", 0.0961, 0.0441, 0.7166], ["O", 0.4324, 0.6046, 0.5749], ["Ga", 0.3033, 0.6829, 0.6001], ["O", 0.9285, 0.1812, 0.9446], ["O", 0.9785, 0.3762, 0.749], ["Ga", 0.7456, 0.158, 0.6597], ["O", 0.8727, 0.9748, 0.721], ["Hf", 0.3002, 0.9634, 0.6134], ["O", 0.7692, 0.2465, 0.7091], ["O", 0.302, 0.7342, 0.9133], ["O", 0.2478, 0.8146, 0.7123], ["O", 0.7301, 0.5154, 0.734], ["O", 0.8867, 0.396, 0.5668], ["Ga", 0.1578, 0.6173, 0.825], ["O", 0.3885, 0.8688, 0.9851], ["O", 0.3836, 0.388, 0.4536], ["O", 0.2433, 0.2525, 0.4975], ["O", 0.128, 0.3159, 0.8062], ["Ga", 0.1588, 0.3924, 0.7554], ["O", 0.2598, 0.5308, 0.6251], ["O", 0.351, 0.184, 0.8193], ["O", 0.0202, 0.1867, 0.8618], ["O", 0.2677, 0.8068, 0.4814], ["O", 0.7063, 0.2244, 0.899], ["Hf", 0.0731, 0.8761, 0.8421], ["O", 0.7138, 0.6108, 0.5629], ["O", 0.8822, 0.8904, 0.4473], ["O", 0.9222, 0.3989, 0.8833], ["O", 0.1329, 0.3068, 0.6021], ["Ga", 0.5574, 0.979, 0.5403], ["O", 0.4889, 0.8531, 0.8095], ["O", 0.9908, 0.455, 0.4844], ["O", 0.5425, 0.5425, 0.487], ["Hf", 0.8681, 0.569, 0.8707], ["O", 0.9932, 0.1934, 0.5427], ["Hf", 0.5418, 0.2366, 0.5955], ["Ga", 0.3696, 0.4402, 0.7059], ["Ga", 0.3236, 0.87, 0.8087], ["O", 0.8862, 0.5136, 0.8116], ["O", 0.6737, 0.0471, 0.786], ["Ga", 0.5949, 0.4368, 0.8997], ["O", 0.3888, 0.3455, 0.5759], ["O", 0.1149, 0.6277, 0.9825], ["O", 0.054, 0.0462, 0.4704], ["Ga", 0.1796, 0.1702, 0.8309], ["Hf", 0.9455, 0.2508, 0.604], ["O", 0.7003, 0.5069, 0.8575], ["Ga", 0.25, 0.98, 0.7176], ["Hf", 0.0846, 0.1088, 0.9185], ["O", 0.8942, 0.096, 0.6409], ["O", 0.207, 0.3709, 0.699], ["O", 0.7711, 0.7355, 0.6853], ["O", 0.1292, 0.6278, 0.4532], ["Hf", 0.125, 0.6773, 0.7238], ["O", 0.7812, 0.7164, 0.4858], ["O", 0.591, 0.1373, 0.5501], ["O", 0.2179, 0.9863, 0.947], ["O", 0.9237, 0.7047, 0.594], ["Ga", 0.0413, 0.0344, 0.5268], ["Ga", 0.918, 0.3329, 0.5123], ["O", 0.3723, 0.7965, 0.6389], ["O", 0.5027, 0.5585, 0.6654], ["Ga", 0.4584, 0.1673, 0.6867], ["Ga", 0.7465, 0.1849, 0.7641], ["Ga", 0.0436, 0.8389, 0.5993], ["O", 0.1259, 0.0258, 0.804], ["O", 0.7605, 0.9534, 0.8723], ["Ga", 0.9907, 0.0294, 0.7649], ["O", 0.3007, 0.5949, 0.7094], ["O", 0.5173, 0.1733, 0.7407], ["Ga", 0.3429, 0.5779, 0.9064], ["Ga", 0.9026, 0.6728, 0.652], ["O", 0.9729, 0.3542, 0.6557], ["O", 0.5925, 0.4233, 0.5845], ["O", 0.2823, 0.475, 0.9456], ["O", 0.2644, 0.9277, 0.8608], ["Hf", 0.6451, 0.0534, 0.9087], ["O", 0.5837, 0.7038, 0.975], ["O", 0.6331, 0.1206, 0.4519], ["O", 0.3504, 0.4063, 0.7646], ["O", 0.008, 0.9425, 0.8968], ["O", 0.0305, 0.6849, 0.857], ["Ga", 0.7557, 0.4656, 0.5964], ["O", 0.6829, 0.8819, 0.552], ["O", 0.4794, 0.3763, 0.8575], ["O", 0.7287, 0.4597, 0.9392], ["O", 0.9771, 0.7454, 0.7444], ["O", 0.2368, 0.1852, 0.8905], ["O", 0.4139, 0.9095, 0.5616], ["O", 0.1934, 0.7709, 0.8006], ["O", 0.5415, 0.874, 0.9084], ["Ga", 0.1319, 0.4331, 0.65], ["Ga", 0.3942, 0.7209, 0.6906], ["O", 0.467, 0.9843, 0.4866], ["Hf", 0.4829, 0.0785, 0.7923], ["O", 0.6351, 0.1296, 0.9772], ["Ga", 0.3162, 0.9293, 0.5138], ["Ga", 0.7118, 0.4883, 0.7958], ["Ga", 0.6101, 0.7208, 0.9178], ["O", 0.033, 0.574, 0.6776], ["Hf", 0.2535, 0.2334, 0.5613], ["Hf", 0.4143, 0.2167, 0.882], ["Hf", 0.8095, 0.7659, 0.5451], ["Ga", 0.7612, 0.9292, 0.8156], ["O", 0.1212, 0.9932, 0.6253], ["O", 0.8875, 0.3611, 0.9821], ["O", 0.1178, 0.1741, 0.9792], ["O", 0.9052, 0.1614, 0.7841], ["O", 0.3441, 0.9867, 0.7658], ["O", 0.2001, 0.7996, 0.5817], ["Ga", 0.5656, 0.7349, 0.7779], ["O", 0.9615, 0.9043, 0.5511], ["Hf", 0.9418, 0.317, 0.819]]}, "structure_after_r2scan": {"lattice_angstrom": [[10.99, 0.0, 0.0], [0.0, 10.99, 0.0], [0.0, 0.0, 31.476]], "sites_fractional": [["Si", 0.9844, 0.9857, 0.4291], ["Si", 0.2808, 0.2795, 0.4466], ["Si", 0.0294, 0.5188, 0.4392], ["Si", 0.2248, 0.7323, 0.4375], ["Si", 0.5237, 0.0247, 0.4373], ["Si", 0.7352, 0.2221, 0.438], ["Si", 0.4855, 0.4878, 0.4408], ["Si", 0.7931, 0.7722, 0.4369], ["Ge", 0.1308, 0.3692, 0.3982], ["Si", 0.377, 0.1334, 0.3984], ["Ge", 0.1249, 0.8692, 0.3907], ["Si", 0.378, 0.6292, 0.3974], ["Ge", 0.6259, 0.3739, 0.3979], ["Si", 0.8748, 0.1291, 0.3911], ["Ge", 0.6258, 0.8672, 0.3983], ["Si", 0.8867, 0.6241, 0.3946], ["Si", 0.0029, 0.2526, 0.35], ["Ge", 0.2551, 0.005, 0.3507], ["Si", 0.9994, 0.7468, 0.3473], ["Ge", 0.2536, 0.5011, 0.351], ["Si", 0.5004, 0.2519, 0.3507], ["Ge", 0.7479, 0.9981, 0.3494], ["Si", 0.4993, 0.749, 0.351], ["Ge", 0.7522, 0.5009, 0.3512], ["Si", 0.1236, 0.1264, 0.3055], ["Si", 0.3764, 0.3736, 0.3055], ["Si", 0.1236, 0.6264, 0.3055], ["Si", 0.3764, 0.8736, 0.3055], ["Si", 0.6236, 0.1264, 0.3055], ["Si", 0.8764, 0.3736, 0.3055], ["Si", 0.6236, 0.6264, 0.3055], ["Si", 0.8764, 0.8736, 0.3055], ["Si", 0.9986, 0.0014, 0.2628], ["Si", 0.2514, 0.2486, 0.2628], ["Si", 0.9986, 0.5014, 0.2628], ["Si", 0.2514, 0.7486, 0.2628], ["Si", 0.4986, 0.0014, 0.2628], ["Si", 0.7514, 0.2486, 0.2628], ["Si", 0.4986, 0.5014, 0.2628], ["Si", 0.7514, 0.7486, 0.2628], ["Ge", 0.1236, 0.3736, 0.2192], ["Si", 0.3764, 0.1264, 0.2192], ["Ge", 0.1236, 0.8736, 0.2192], ["Si", 0.3764, 0.6264, 0.2192], ["Ge", 0.6236, 0.3736, 0.2192], ["Si", 0.8764, 0.1264, 0.2192], ["Ge", 0.6236, 0.8736, 0.2192], ["Si", 0.8764, 0.6264, 0.2192], ["Si", 0.9986, 0.2486, 0.1746], ["Ge", 0.2514, 0.0014, 0.1746], ["Si", 0.9986, 0.7486, 0.1746], ["Ge", 0.2514, 0.5014, 0.1746], ["Si", 0.4986, 0.2486, 0.1746], ["Ge", 0.7514, 0.0014, 0.1746], ["Si", 0.4986, 0.7486, 0.1746], ["Ge", 0.7514, 0.5014, 0.1746], ["Si", 0.1236, 0.1264, 0.1309], ["Si", 0.3764, 0.3736, 0.1309], ["Si", 0.1236, 0.6264, 0.1309], ["Si", 0.3764, 0.8736, 0.1309], ["Si", 0.6236, 0.1264, 0.1309], ["Si", 0.8764, 0.3736, 0.1309], ["Si", 0.6236, 0.6264, 0.1309], ["Si", 0.8764, 0.8736, 0.1309], ["Si", 0.9988, 0.9992, 0.088], ["Si", 0.2501, 0.2536, 0.0847], ["Si", 0.998, 0.5002, 0.0876], ["Si", 0.2495, 0.7476, 0.0885], ["Si", 0.4928, 0.0117, 0.0878], ["Si", 0.7457, 0.2521, 0.0864], ["Si", 0.5012, 0.4969, 0.0855], ["Si", 0.7511, 0.7476, 0.0875], ["Ge", 0.1109, 0.368, 0.0414], ["Si", 0.377, 0.1347, 0.0368], ["Ge", 0.1111, 0.8602, 0.0442], ["Si", 0.3701, 0.6227, 0.0443], ["Ge", 0.602, 0.352, 0.0368], ["Si", 0.8788, 0.1283, 0.0453], ["Ge", 0.6157, 0.8765, 0.049], ["Si", 0.8708, 0.6198, 0.0423], ["Si", 0.9848, 0.2405, 0.9942], ["Ge", 0.2556, 0.9782, 0.0041], ["Si", 0.0091, 0.7186, 0.998], ["Ge", 0.2261, 0.5148, 0.9978], ["Si", 0.5006, 0.2017, 0.9759], ["Ge", 0.7327, 0.0132, 0.0054], ["Si", 0.4829, 0.7655, 0.0064], ["Ge", 0.7616, 0.4648, 0.9982], ["Ga", 0.855, 0.8574, 0.9176], ["O", 0.451, 0.0967, 0.9346], ["O", 0.7569, 0.9554, 0.9516], ["O", 0.3419, 0.039, 0.6741], ["Hf", 0.85, 0.399, 0.7029], ["Ga", 0.4252, 0.4725, 0.615], ["O", 0.5252, 0.0897, 0.8566], ["O", 0.1305, 0.5472, 0.7715], ["Ga", 0.6493, 0.6083, 0.6888], ["O", 0.2891, 0.5445, 0.8477], ["Ga", 0.5594, 0.5534, 0.5407], ["O", 0.9204, 0.9041, 0.8052], ["Ga", 0.4101, 0.4664, 0.8133], ["O", 0.7209, 0.7852, 0.7803], ["O", 0.3669, 0.1274, 0.5962], ["O", 0.5388, 0.7255, 0.7187], ["O", 0.5431, 0.5632, 0.793], ["O", 0.9409, 0.7768, 0.9584], ["O", 0.7833, 0.5219, 0.6497], ["O", 0.792, 0.2678, 0.4826], ["Ga", 0.8299, 0.8077, 0.7334], ["Hf", 0.351, 0.893, 0.917], ["Ga", 0.9904, 0.9839, 0.6717], ["Ga", 0.8271, 0.3048, 0.9244], ["O", 0.578, 0.1215, 0.648], ["O", 0.4341, 0.3282, 0.668], ["O", 0.7652, 0.7146, 0.8984], ["O", 0.2068, 0.0332, 0.5428], ["O", 0.7461, 0.2707, 0.6156], ["O", 0.9925, 0.8215, 0.6553], ["O", 0.4934, 0.3114, 0.9379], ["O", 0.5051, 0.5837, 0.9023], ["O", 0.7371, 0.314, 0.7966], ["O", 0.0935, 0.0347, 0.7165], ["O", 0.4255, 0.5994, 0.5715], ["Ga", 0.2995, 0.6801, 0.5972], ["O", 0.9212, 0.1741, 0.9457], ["O", 0.9651, 0.3737, 0.7475], ["Ga", 0.7401, 0.1517, 0.6578], ["O", 0.8689, 0.9693, 0.72], ["Hf", 0.2962, 0.9593, 0.6119], ["O", 0.7605, 0.2368, 0.7081], ["O", 0.2953, 0.7314, 0.9126], ["O", 0.2474, 0.8064, 0.7098], ["O", 0.7204, 0.5071, 0.7324], ["O", 0.8811, 0.3916, 0.5658], ["Ga", 0.1497, 0.6113, 0.8247], ["O", 0.3841, 0.8655, 0.9844], ["O", 0.3816, 0.3874, 0.4532], ["O", 0.2457, 0.2482, 0.4964], ["O", 0.1147, 0.3071, 0.805], ["Ga", 0.1402, 0.3855, 0.7547], ["O", 0.2578, 0.5291, 0.6243], ["O", 0.3431, 0.1771, 0.8194], ["O", 0.0113, 0.1818, 0.8619], ["O", 0.2639, 0.8035, 0.4807], ["O", 0.7039, 0.2201, 0.8984], ["Hf", 0.0664, 0.8696, 0.8421], ["O", 0.7092, 0.6066, 0.5614], ["O", 0.8811, 0.8901, 0.4468], ["O", 0.9161, 0.3926, 0.883], ["O", 0.1291, 0.3063, 0.602], ["Ga", 0.5537, 0.974, 0.5383], ["O", 0.4825, 0.8442, 0.8083], ["O", 0.9867, 0.4568, 0.4837], ["O", 0.544, 0.54, 0.4847], ["Hf", 0.8568, 0.5618, 0.8716], ["O", 0.996, 0.1924, 0.5425], ["Hf", 0.5355, 0.2321, 0.5941], ["Ga", 0.3556, 0.4259, 0.7087], ["Ga", 0.3175, 0.8627, 0.8086], ["O", 0.8749, 0.5066, 0.8119], ["O", 0.6665, 0.0389, 0.7856], ["Ga", 0.5873, 0.4332, 0.901], ["O", 0.3824, 0.3412, 0.5761], ["O", 0.1124, 0.6246, 0.9818], ["O", 0.0548, 0.0438, 0.4695], ["Ga", 0.1718, 0.1648, 0.831], ["Hf", 0.9422, 0.249, 0.6032], ["O", 0.6911, 0.4975, 0.8571], ["Ga", 0.248, 0.9709, 0.7166], ["Hf", 0.0784, 0.1063, 0.9191], ["O", 0.8911, 0.094, 0.6403], ["O", 0.1943, 0.3663, 0.699], ["O", 0.7723, 0.7285, 0.6851], ["O", 0.1282, 0.6256, 0.4522], ["Hf", 0.1276, 0.6717, 0.7235], ["O", 0.7803, 0.7161, 0.4847], ["O", 0.5866, 0.132, 0.5496], ["O", 0.2112, 0.9846, 0.948], ["O", 0.9208, 0.6985, 0.5924], ["Ga", 0.0383, 0.0316, 0.5256], ["Ga", 0.9167, 0.3323, 0.5109], ["O", 0.3686, 0.7919, 0.6366], ["O", 0.5059, 0.569, 0.6587], ["Ga", 0.4536, 0.1634, 0.6865], ["Ga", 0.7385, 0.1759, 0.7635], ["Ga", 0.0382, 0.8361, 0.5975], ["O", 0.1173, 0.0205, 0.8043], ["O", 0.7539, 0.9489, 0.872], ["Ga", 0.9853, 0.023, 0.7644], ["O", 0.305, 0.5858, 0.7094], ["O", 0.5111, 0.1675, 0.7406], ["Ga", 0.3359, 0.5747, 0.9069], ["Ga", 0.9027, 0.6693, 0.6508], ["O", 0.9667, 0.3543, 0.6548], ["O", 0.5879, 0.4184, 0.5826], ["O", 0.2777, 0.471, 0.9461], ["O", 0.2571, 0.9224, 0.86], ["Hf", 0.6398, 0.0514, 0.9092], ["O", 0.5768, 0.7027, 0.9736], ["O", 0.6334, 0.1177, 0.4512], ["O", 0.3407, 0.3953, 0.7664], ["O", 0.0021, 0.9369, 0.8961], ["O", 0.0213, 0.6783, 0.8557], ["Ga", 0.7506, 0.4631, 0.5948], ["O", 0.6785, 0.8773, 0.5511], ["O", 0.4713, 0.3717, 0.8577], ["O", 0.7281, 0.4598, 0.9383], ["O", 0.9786, 0.7428, 0.7415], ["O", 0.2297, 0.1806, 0.8896], ["O", 0.4095, 0.907, 0.5599], ["O", 0.1874, 0.7638, 0.7995], ["O", 0.5323, 0.8721, 0.9069], ["Ga", 0.1266, 0.4328, 0.6487], ["Ga", 0.3989, 0.7062, 0.686], ["O", 0.4653, 0.9817, 0.4848], ["Hf", 0.4753, 0.0733, 0.7927], ["O", 0.6341, 0.1264, 0.9766], ["Ga", 0.3133, 0.9279, 0.5117], ["Ga", 0.7026, 0.4801, 0.7956], ["Ga", 0.6011, 0.7194, 0.9167], ["O", 0.0392, 0.5772, 0.6743], ["Hf", 0.247, 0.2292, 0.5599], ["Hf", 0.4081, 0.2127, 0.8828], ["Hf", 0.8054, 0.762, 0.5439], ["Ga", 0.7549, 0.9223, 0.8156], ["O", 0.1186, 0.9917, 0.6242], ["O", 0.8888, 0.3612, 0.9808], ["O", 0.1159, 0.1843, 0.9764], ["O", 0.8981, 0.1551, 0.783], ["O", 0.3379, 0.98, 0.7657], ["O", 0.1945, 0.7969, 0.5804], ["Ga", 0.5603, 0.7276, 0.7767], ["O", 0.9562, 0.9023, 0.55], ["Hf", 0.9301, 0.3092, 0.8198]]}, "definitions": "The barrier for holes is the channel's valence edge less the insulator's, and that for electrons is the insulator's conduction edge less the channel's. By our own rule, the glass's valence edge passes over one filled level for every 20 anions, which in oxides usually puts it 0.2 to 0.7 eV under the highest, and with nitrogen can put it further. Its conduction edge passes over up to as many empty levels that are spread over fewer than ten atoms.", "run_times": ["r²SCAN and HSE06 on the channel's crystal in our DFT code (8 atoms): 120 s on 16 vCPUs (Intel Xeon).", "melt, quench and vibrations of the glass with PET-MAD, 6 runs (114 atoms): 2,426 to 3,129 s each on 4 vCPUs (AMD EPYC).", "r²SCAN relaxation of the glass in our DFT code, 6 runs (114 atoms): 169 to 341 s each on 16 vCPUs (AMD EPYC, Intel Xeon).", "levels of the glass in our DFT code, once with HSE06 and twice with dielectric-dependent PBE0, 6 runs (114 atoms): 512 to 925 s each on 16 vCPUs (AMD EPYC, Intel Xeon).", "melt and quench of the insulator on the channel with PET-MAD, 10 runs (234 atoms): 522 to 1,609 s each on 16 vCPUs (AMD EPYC, Intel Xeon).", "r²SCAN relaxation of the stack in our DFT code, 10 runs (234 atoms): 173 to 796 s each on 16 vCPUs (AMD EPYC, Intel Xeon)."]}